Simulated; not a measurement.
{"formula": "RbBaCrS4", "space_group": "P2_1/m", "property": "orbital make-up of the electronic states", "method": {"name": "r²SCAN+rVV10, with Löwdin's projections of the states", "program": "our DFT code", "known_error": "In our tests on 61 crystals, our DFT code and VASP agreed within 0.05 eV on a centre and 1 point on a share nine times in ten, but another choice of orbitals often changes a share by 10 to 60% of itself, and typically moves a centre by 0.1 eV, or by 0.3 for an early metal's d and 0.7 for a metal's p."}, "notes": ["Our DFT code projects the states on free atoms' orbitals, made orthogonal by Löwdin's method, and our own script averages over energy, so counts and shares are approximate.", "A shell's centre is the mean energy of the middle 80% of its filled states, over all its element's atoms, and its marks are the means around their 10% and 90% points. Its count includes its share of the bonds, so a formally empty shell has one too.", "Energies are from the Fermi level, and states are counted down to −17 eV. A shell may have gaps between its marks, so its centre is a mean and needn't be a level. Weight in a distant band can pull a mark far out, and the centre too.", "Densities of states are of both spins, and are converged to about 5%, except beside narrow peaks and in dips. Those at the Fermi level are averaged over about 0.1 eV, so beside a steep edge they take in its tail.", "The empty d shell of Rb isn't projected on, though those of Ca, Sr and Ba are. So the other atoms' figures take in part of that weight, and can read up to about a fifth higher than they would beside one of those three.", "The rest of the states lies in shells that aren't named, such as most elements' outer s, or in no orbital, as between the atoms. Most metals' empty p shells aren't projected on, so their neighbours' counts and shares take in part of that weight.", "The empty d shell of Ba is projected on for the shares, and not for the counts.", "The d shell of Ba is wide enough to take in part of the neighbours' states, so its weight at the Fermi level can be too high.", "These states are calculated without spin–orbit coupling, which would split Ba 5p and Rb 4p.", "The remaining notes are on the crystal's structure and ground state.", "Without a U, r²SCAN+rVV10 can turn an insulating sulfide or selenide with moments into a metal, as r²SCAN did GaV₄S₈ in our tests, though most such metals had no gap in HSE06 either.", "r²SCAN+rVV10 can give a metal moments that are too large, or that the real one lacks, and can choose the wrong order."], "values": {"filled_shells": {"Rb 4p": {"electrons_per_atom": 6.0, "centre_eV": -10.7, "lower_mark_eV": -10.8, "upper_mark_eV": -10.6}, "Ba 5p": {"electrons_per_atom": 6.0, "centre_eV": -12.64, "lower_mark_eV": -13.5, "upper_mark_eV": -11.8}, "Cr 3d": {"electrons_per_atom": 4.9, "centre_eV": -3.26, "lower_mark_eV": null, "upper_mark_eV": -1.3}, "S 3p": {"electrons_per_atom": 4.8, "centre_eV": -2.66, "lower_mark_eV": -3.9, "upper_mark_eV": -1.2}}, "states_at_the_fermi_level_per_eV_per_atom": 0.35, "mean_states_per_eV_per_atom_in_ranges_from_the_fermi_level": {"−1.5 to 0 eV": 0.42, "−0.3 to 0 eV": 0.43, "0 to 0.3 eV": 0.39, "0 to 1.5 eV": 0.32}, "shares_at_the_fermi_level_percent": {"Cr 3d": 47, "S 3p": 45, "Ba 5d": 3, "the rest": 4}, "states_at_the_fermi_level_per_eV_per_atom_of_its_element": {"Ba 5d": 0.084, "Cr 3d": 1.16, "S 3p": 0.28}}, "structure": {"cell": {"a": 6.495, "b": 6.656, "c": 9.414, "beta": 110.13}, "sites": [["Rb", "2e", 0.1532, 0.25, 0.4036], ["Ba", "2e", 0.28, 0.25, 0.9731], ["Cr", "2e", 0.6623, 0.25, 0.7786], ["S", "2e", 0.8238, 0.25, 0.0217], ["S", "2e", 0.8892, 0.25, 0.6649], ["S", "4f", 0.4564, 0.5031, 0.7255]], "relaxed_in": "r²SCAN+rVV10", "starting_structure": "a calculated one from the Alexandria database"}, "ground_state": {"method": "r²SCAN+rVV10", "program": "our DFT code", "energy_above_hull_meV_per_atom": 75, "magnetic_order": "ferromagnetic"}, "notes_on_the_results": {"notes": ["Part of Cr 3d lies far down, among the s bands, which pull its lower mark down to −6.1 eV, so that isn't given as a value.", "Within 1.5 eV of the Fermi level the density of states, per eV and atom and averaged over about 0.1 eV, is highest (1.13) at −1.25 eV. It stays above half of that from −1.88 to −1.07 eV, which reaches beyond those 1.5 eV. Unaveraged, it is under 0.002, as in a gap or a very light band, from about +0.52 to +0.87 eV."]}, "run_times": {"this_property": ["Our DFT code, r²SCAN+rVV10 single point with density of states, 2 runs (14 atoms, 144 k-points, 880-point k-mesh for the density of states, spin-polarised): 94 s to 1.9 min each on 16 vCPUs (AMD EPYC).", "Of these, the runs added for the analysis of the shells (methods run: r²SCAN+rVV10) used 25 vCPU-minutes.", "Of these, the runs added for the analysis of the Fermi level (methods run: r²SCAN+rVV10) used 31 vCPU-minutes.", "A calculation may also rest on runs that weren't added for it."]}}